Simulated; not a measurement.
{"formula": "Cu2SiS3", "space_group": "Cc", "property": "point defect", "of": {"defect": "Ni on Cu's site", "site": ["Cu", "4a", 0, 0.2549, 0.4969]}, "method": {"name": "r²SCAN supercell at one k-point, searched from several starting structures in PBEsol, corrected for its size, and set against HSE06's band edges", "program": "VASP 6.6.1, with our DFT code for the band edges and the permittivity, and pydefect 0.10.1 for the correction", "known_error": "Twenty-nine levels of Ti to Cu, nearly all in tetrahedral semiconductors, were 0.2 eV from measured ones on average, but both in gaps of over 3.5 eV were 0.8 too high; formation energies were 0.5 eV off for Schottky and Frenkel pairs, nearly all in halides, and a like calculation of neutral oxygen vacancies was 0.8 eV off."}, "notes": ["Where Ni has a partly filled d or f shell, its levels are less sure, since r²SCAN misplaces such a shell.", "The remaining notes are on the crystal's structure and ground state.", "r²SCAN puts Cu's and Ag's filled d levels too high, so such a compound's gap is typically 0.6 to 1.1 eV too narrow, and can close."], "caution": "Some of these results are doubtful; see the notes after them.", "structure": {"cell": {"a": 6.308, "b": 11.103, "c": 6.288, "beta": 108.32}, "sites": [["Cu", "4a", 0, 0.0875, 0], ["Cu", "4a", 0, 0.2549, 0.4969], ["Si", "4a", 0.0215, 0.4152, 0.0197], ["S", "4a", 0.3716, 0.4158, 0.1168], ["S", "4a", 0.3821, 0.2387, 0.6171], ["S", "4a", 0.387, 0.0758, 0.1442]], "relaxed_in": "r²SCAN", "starting_structure": "a calculated one from the Materials Project"}, "values": {"host_band_gap_eV": 2.46, "stable_charges": [1, 0, -1], "transition_levels": [{"charges": "+1/0", "above_valence_band_eV": 0.73, "below_conduction_band_eV": 1.72}, {"charges": "0/-1", "above_valence_band_eV": 1.67, "below_conduction_band_eV": 0.78}], "formation_energy_with_fermi_level_at_valence_band_top_eV": {"+1": 0.29, "0": 1.03, "-1": 2.7}, "formation_energy_with_fermi_level_in_mid_gap_eV": 1.03, "growth_for_these_energies": {"favours_the_defect": "most", "chemical_potentials_from_elements_at_0_K_eV": {"Ni": -0.67, "Cu": -0.03}, "in_equilibrium_with": ["the phases into which the crystal would decompose, in its place", "solid SiS₂ from the Materials Project", "solid Cu₅Si₂S₇ (structure by analogy)", "solid NiSi from the Materials Project"]}, "unpaired_electrons": {"+1": 2, "0": 1, "-1": 0}, "capture_of_a_carrier": {"charge_before": -1, "captures": "hole", "zero_phonon_line_eV": 1.67, "relaxation_energy_eV": 0.19, "mean_phonon_energy_meV": 38, "huang_rhys_factor": 5.0, "classical_barrier_to_nonradiative_capture_eV": 2.94, "emission_peak_if_radiative_eV": 1.48, "emission_width_at_300_K_eV": 0.25}}, "ground_state": {"method": "r²SCAN", "program": "our DFT code", "energy_above_hull_meV_per_atom": 6, "magnetic_order": "none"}, "notes_on_the_results": {"notes": ["Charges from +3 to −1 were calculated, in a supercell of 48 atoms whose images lie 9.6 Å apart. There, at one mean-value k-point, away from Γ, VASP relaxed 22 defect structures with PBEsol, and then, with r²SCAN, the best at each charge that the defect held. A relaxation stops, often at its first step in the second functional, once it is predicted to gain under 4 meV more in the first or 8 meV in the second, and that gain is counted. One that runs out of steps may have up to 50 meV left. The size correction (after Kumagai and Oba) uses a static permittivity of 9.0 to 10.7 by axis. Of two sites it is on the one that is lowest at a charge of +1, by 0.04 eV in PBEsol. Its other charges were started only there, and on another site its levels may differ.", "Aligned by the mean electrostatic potential, HSE06's valence-band top lies 0.72 eV below r²SCAN's, and its conduction-band bottom 0.11 eV above r²SCAN's, whose gap is 1.63 eV with the supercell's settings. Unless it is said below, a deep level stays put while those edges move, so its depth changes by that edge's shift.", "At a charge of +1, with two unpaired electrons and 62% of the atoms' spin on one Ni, it has 4 S at 2.24 to 2.29 Å, where Cu had 4 S at 2.27 to 2.31 Å. At a charge of 0, with one unpaired electron and 81% of the atoms' spin on one Ni, it has 4 S at 2.25 Å, where Cu had 4 S at 2.27 to 2.31 Å. At a charge of −1, it has 4 S at 2.13 to 2.25 Å, where Cu had 4 S at 2.27 to 2.31 Å.", "These energies put the crystal 6 meV per atom above its competing phases of other formulas, which is within the functional's error, so it is taken as level with them, which narrows the chemical potentials' range or fixes them.", "At a charge of −1 the defect can capture a hole from the valence-band top, which frees 1.67 eV. The atoms then move, by 1.6 amu^½ Å in mass-weighted distance, and give 0.19 eV to phonons, so the emission peaks at 1.48 eV. Of that relaxation, 0.04 eV is the correction for the cell's size, mostly for the ions' polarisation beyond it. The motion and its forces are only those within the cell. By the forces that set off that motion, the phonons' mean energy is 38 meV, and so the Huang–Rhys factor is 5.0. That makes the band 0.20 eV wide at half its height in the cold, and 0.25 eV at 300 K. The two states' parabolas cross 2.9 eV up, which is the classical barrier to capture without light. Any error in HSE06's gap passes into these energies. Stiff modes rule the phonons' mean energy, so the Huang–Rhys factor is a lower bound. This isn't the light of a transition within Ni's own d or f shells, which wasn't calculated. In our tests in GaN, this method's emission peaks were 0.15 to 0.9 eV too low.", "With the Fermi level at the valence-band top, the formation energy is 3.23 eV at a charge of +3. By these runs that charge is never stable, and in a larger cell the defect may not keep it.", "Only the nearest neighbours are listed, so longer bonds may be left out. HSE06 often makes so wide a gap too narrow, by a few tenths of an eV or, in the widest, by over 2 eV, so levels may lie further from one edge or both than is given, and one just inside the true gap may be missed. The edges' error also passes into the formation energies of charged states, and of those with a shallow or localised carrier."]}, "run_times": {"this_property": ["Our DFT code, r²SCAN single point (12 atoms, 45 k-points): 6 s on 4 vCPUs (AMD EPYC 9R45).", "Our DFT code, HSE06 single point with band energies (12 atoms, 45 k-points, bands at 4 k-points): 86 s on 16 vCPUs (AMD EPYC).", "Our DFT code, r²SCAN single point with band energies (12 atoms, 108 k-points, bands at 4 k-points): 20 s on 4 vCPUs (AMD EPYC).", "Our DFT code, r²SCAN DFPT Γ-point phonons, permittivity and Born charges with their ground state (12 atoms, 80 k-points, further k-points of its own for the field's response): 86 s on 16 vCPUs (AMD EPYC).", "pydefect, finite-size charge corrections, 24 runs: 2 to 4 s each on 4 vCPUs (AMD EPYC), summing to 71 s.", "Its runs, timed or not, include those on the perfect crystal, and any on an element, but not those behind its hull of competing phases."]}}